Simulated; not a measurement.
{"formula": "Mn3Zn5", "space_group": "Cmmm", "property": "relaxed structure and formation energy", "method": {"name": "r²SCAN", "program": "dft", "known_error": "On magnetic metals in our tests, it missed measured formation enthalpies by 0.08 eV per atom and volumes by 2% on average. Its competing phases and elements may have used any of our builds. Put on one zero, their energies agreed within 0.13 meV per atom in nine of ten, but about one magnetic run in fifty ended in another state."}, "notes": ["A learned potential took the relaxation's first steps, and DFT finished it. No distortion of lower symmetry was looked for, except any that an order of spins or orbitals brings, so the crystal may be unstable against one.", "The hull is built from a list of measured and predicted phases of these elements, in the same method. Most of those were relaxed by a learned potential and then loosely by DFT, which in a few left the potential's cell as it was.", "In our tests the cohesive energies of 22 transition metals missed by 0.4 eV per atom on average, and a compound carries its elements' errors in proportion.", "The states at the Fermi level are averaged over about 0.1 eV.", "A label such as Mn1 counts that element's sites, in the structure's order.", "The formation energy is relative to antiferromagnetic δ-Mn (lower in r²SCAN than its usual form) and hcp Zn.", "Our list of phases has no other structure of this formula, so none was compared.", "r²SCAN can give a metal moments that are too large, or that the real one lacks, and can choose the wrong order.", "r²SCAN's large moments on Mn made several metals' volumes over 5% too large in our tests."], "caution": "Some of these results are doubtful; see the notes after them.", "values": {"formation_energy_eV_per_atom": -0.085, "energy_above_hull_meV_per_atom": 22, "cohesive_energy_eV_per_atom": 2.22, "band_gap_eV": 0.0, "states_at_fermi_level_per_eV_per_atom": 0.4, "unenhanced_sommerfeld_coefficient_mJ_per_K2_per_mol_of_atoms": 0.94, "density_g_per_cm3": 7.25, "volume_Å3_per_atom": 14.08, "magnetic_order": "ferrimagnetic", "kind_of_order_is_decided_in_this_method": false, "net_moment_μB_per_formula_unit": 3.7, "dimensions_of_bonding": 3, "is_polar": false, "nearest_neighbours_Å": {"Mn–Zn": 2.65, "Zn–Zn": 2.69}, "neighbours": {"Mn1": "8 Zn (4 at 2.65 and 4 at 2.74 Å) and 4 Mn at 2.75 Å [cuboctahedron]", "Mn2": "10 Zn at 2.67 to 2.75 Å and 2 Mn at 2.75 Å [cuboctahedron]", "Zn1": "8 Zn (4 at 2.69 and 4 at 2.74 Å) and 4 Mn at 2.70 Å [cuboctahedron]", "Zn2": "6 Mn (4 at 2.67 and 2 at 2.74 Å) and 6 Zn (4 at 2.72 and 2 at 2.74 Å) [cuboctahedron]", "Zn3": "6 Mn (2 at 2.65, 2 at 2.74 and 2 at 2.75 Å) and 6 Zn (2 at 2.69 and 4 at 2.72 Å) [cuboctahedron]"}, "lowest_mixture_of_other_formulas": [{"formula": "MnZn2", "space_group": "P6_3/mmc", "share_of_atoms": 0.75, "formation_energy_eV_per_atom": -0.105, "structure_is_by_analogy": true}, {"formula": "MnZn", "space_group": "Pm-3m", "share_of_atoms": 0.25, "formation_energy_eV_per_atom": -0.111, "structure_is_from": "the Materials Project"}], "energy_above_that_mixture_meV_per_atom": 22}, "structure": {"cell": {"a": 7.604, "b": 7.902, "c": 3.749}, "sites": [["Mn", "2a", 0, 0, 0], ["Mn", "4j", 0, 0.2543, 0.5], ["Zn", "2b", 0.5, 0, 0], ["Zn", "4e", 0.25, 0.25, 0], ["Zn", "4h", 0.246, 0, 0.5]], "relaxed_in": "r²SCAN", "before_relaxation": {"source": "a calculated one from the Alexandria database", "space_group": "Cmmm", "cell": {"a": 7.508, "b": 7.697, "c": 3.804}, "sites": [["Mn", "2a", 0, 0, 0], ["Mn", "4j", 0, 0.2524, 0.5], ["Zn", "2b", 0.5, 0, 0], ["Zn", "4e", 0.25, 0.25, 0], ["Zn", "4h", 0.2415, 0, 0.5]]}}, "notes_on_the_results": {"notes": ["The relaxed crystal is itself among the listed phases, one from Alexandria.", "The magnetic order is undecided, since the lowest states are too close to rank with confidence.", "A non-collinear magnetic order, of which none was calculated, is likely to be lower.", "In its magnetic order, a distortion shifts atoms by up to 0.05 Å, which is averaged out in the structure that is given."]}, "run_times": {"relaxation_and_ground_state": ["The learned potential PET-OMat, first guess at the structure, which DFT may not use (8 atoms): 10 s on 4 vCPUs (Intel Xeon).", "r²SCAN single point, 22 runs (spin-polarised): from 6 s (8 atoms, 72 k-points) to 35 s (16 atoms, 192 k-points, light settings) on 4 vCPUs, summing to 7.2 min.", "r²SCAN single point, 5 runs (spin-polarised): from 6 s (16 atoms, 192 k-points, light settings) to 25 s (8 atoms, 784 k-points) on 16 vCPUs, summing to 60 s.", "r²SCAN single point, 3 runs (spin-polarised): from 3 s to 4 s (both of those: 16 atoms, 216 k-points, light settings) on one H100 GPU, summing to 10 s.", "r²SCAN relaxation, 3 runs (8 atoms, spin-polarised): from 26 s (336 k-points, 7 steps) to 86 s (350 k-points, 8 steps) on 4 vCPUs, summing to 3.0 min.", "r²SCAN relaxation, 2 runs (spin-polarised): 4 s (16 atoms, 168 k-points, 5 steps) and 5 s (8 atoms, 784 k-points, 10 steps) on one H100 GPU.", "r²SCAN relaxation, 3 runs (spin-polarised): from 30 s (8 atoms, 784 k-points, 10 steps) to 40 s (16 atoms, 180 k-points, 7 steps) on 16 vCPUs, summing to 1.7 min.", "r²SCAN single point with band energies (8 atoms, 800 k-points, bands at 283 k-points, spin-polarised): 78 s on 4 vCPUs (Intel Xeon Platinum 8488C).", "Together these used 90 vCPU-minutes and 19 s of an H100."]}}